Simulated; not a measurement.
{"formula": "SrSO3", "space_group": "P2_1/m", "property": "phonon spectrum", "method": {"name": "harmonic phonons by finite displacements in r²SCAN", "program": "The DFT code for the forces and phonopy 4.13 for the interpolation, with our own scripts for the force constants and sums", "known_error": "In our tests of r²SCAN on insulators without moments, the highest optical frequency at Γ, without any longitudinal shift, was typically 1.3% from the measured one (91 crystals) and the entropy at 298 K 1.2% (62), with nine in ten within about 6 and 4%, but one soft polar mode was 30% too low."}, "notes": ["The force constants are from frozen waves at 10 distinct wavevectors, on a superlattice that is at least 13 Å across.", "The LO–TO splitting is from Born charges and ε∞ found by perturbation theory with r²SCAN.", "The optical frequencies at Γ are without the shift of the longitudinal modes.", "The sums over the modes are given whether or not the crystal survives to each temperature, and leave out anharmonicity and thermal expansion.", "An instability between the calculated wavevectors could be missed, as could a weak one to a uniform strain.", "The Debye temperature is that of a Debye spectrum with the same mean frequency, and can lie far from the usual one, which rests on the sound waves.", "The dispersion's lines are in the reciprocal axes of the conventional cell, and run from Γ up to the wave that doubles the primitive cell. A point with * is interpolated, which is least sure for the lowest branches, and can make a real mode imaginary. At ζ = 0 the longitudinal modes have their shift for that direction.", "Wavevectors q are in the reciprocal axes of the conventional cell.", "The remaining notes are on the crystal's structure and ground state.", "The gap in r²SCAN is typically 20 to 30% too narrow, by our tests."], "structure": {"cell": {"a": 4.435, "b": 5.273, "c": 6.285, "beta": 105.89}, "sites": [["Sr", "2e", 0.1583, 0.25, 0.2776], ["S", "2e", 0.4237, 0.25, 0.8285], ["O", "2e", 0.7826, 0.25, 0.8745], ["O", "4f", 0.3164, 0.0212, 0.6758]], "relaxed_in": "r²SCAN", "starting_structure": "a calculated one from the Open Quantum Materials Database"}, "values": {"has_imaginary_modes": false, "highest_frequency_cm-1": 1028, "optical_frequencies_at_gamma_cm-1": [100, 101, 127, 129, 145, 159, 162, 173, 177, 181, 199, 200, 221, 228, 237, 482, 486, 500, 511, 633, 637, 907, 913, 920, 944, 956, 977], "highest_longitudinal_frequency_at_gamma_cm-1": 1028, "frequencies_at_zone_boundary_cm-1": {"q = (0, 0, 1/2)": [57, 66, 73, 75, 126, 126, 128, 136, 155, 173, 183, 183, 185, 186, 201, 234, 237, 251, 477, 490, 506, 507, 641, 645, 911, 918, 924, 941, 979, 999], "q = (0, 1/2, 0)": [82, 82, 95, 95, 128, 128, 145, 145, 168, 168, 174, 174, 207, 207, 230, 230, 236, 236, 486, 486, 503, 503, 634, 634, 913, 913, 952, 952, 1000, 1000], "q = (0, 1/2, 1/2)": [90, 90, 105, 105, 127, 127, 140, 140, 163, 163, 187, 187, 209, 209, 228, 228, 240, 240, 486, 486, 499, 499, 636, 636, 913, 913, 940, 940, 1003, 1003], "q = (1/2, 1/2, 1/2)": [91, 91, 97, 97, 124, 124, 146, 146, 166, 166, 187, 187, 204, 204, 221, 221, 235, 235, 496, 496, 508, 508, 633, 633, 936, 936, 949, 949, 967, 967], "q = (1/2, 0, 1/2)": [94, 97, 103, 104, 123, 126, 132, 157, 157, 161, 171, 180, 187, 199, 200, 226, 236, 249, 478, 489, 511, 517, 638, 644, 924, 932, 942, 952, 966, 973], "q = (1/2, 1/2, 0)": [95, 95, 111, 111, 121, 121, 149, 149, 165, 165, 189, 189, 206, 206, 213, 213, 230, 230, 495, 495, 509, 509, 635, 635, 933, 933, 957, 957, 968, 968], "q = (1/2, 0, 0)": [99, 100, 102, 105, 116, 121, 134, 162, 164, 171, 176, 181, 202, 210, 210, 214, 215, 228, 477, 489, 507, 520, 636, 643, 927, 929, 929, 956, 963, 999]}, "dispersion_cm-1": {"(ζ, 0, 0)": {"ζ = 0": [0, 0, 0, 100, 101, 127, 129, 145, 161, 162, 177, 181, 199, 200, 214, 221, 228, 269, 482, 486, 500, 521, 634, 637, 907, 920, 944, 950, 977, 1016], "ζ = 1/4*": [58, 60, 103, 111, 125, 128, 128, 129, 155, 171, 178, 184, 191, 200, 216, 216, 227, 251, 480, 487, 504, 520, 635, 640, 913, 923, 941, 955, 969, 1009], "ζ = 1/2": [99, 100, 102, 105, 116, 121, 134, 162, 164, 171, 176, 181, 202, 210, 210, 214, 215, 228, 477, 489, 507, 520, 636, 643, 927, 929, 929, 956, 963, 999]}, "(0, ζ, 0)": {"ζ = 0": [0, 0, 0, 100, 101, 129, 145, 156, 159, 162, 173, 181, 193, 199, 221, 228, 237, 242, 482, 494, 500, 511, 633, 637, 913, 920, 944, 956, 977, 1010], "ζ = 1/4*": [37, 54, 83, 105, 120, 124, 146, 147, 157, 168, 173, 188, 199, 200, 224, 226, 234, 243, 483, 490, 504, 506, 632, 636, 912, 917, 943, 968, 976, 1009], "ζ = 1/2": [82, 82, 95, 95, 128, 128, 145, 145, 168, 168, 174, 174, 207, 207, 230, 230, 236, 236, 486, 486, 503, 503, 634, 634, 913, 913, 952, 952, 1000, 1000]}, "(0, 0, ζ)": {"ζ = 0": [0, 0, 0, 100, 101, 127, 129, 145, 162, 166, 177, 181, 199, 200, 221, 228, 234, 252, 482, 486, 500, 517, 637, 649, 907, 919, 920, 944, 977, 1000], "ζ = 1/4*": [34, 36, 72, 91, 94, 126, 137, 141, 157, 170, 177, 182, 191, 193, 216, 231, 234, 252, 479, 489, 502, 513, 638, 648, 909, 919, 922, 943, 977, 1000], "ζ = 1/2": [57, 66, 73, 75, 126, 126, 128, 136, 155, 173, 183, 183, 185, 186, 201, 234, 237, 251, 477, 490, 506, 507, 641, 645, 911, 918, 924, 941, 979, 999]}}, "density_of_states": {"bin_width_cm-1": 100, "percent_of_modes": [9, 35, 17, 0, 7, 6, 7, 0, 0, 19, 1]}, "mean_frequency_cm-1": 396, "mean_frequency_by_element_cm-1": {"Sr": 125, "S": 518, "O": 445}, "debye_temperature_of_the_mean_frequency_K": 759, "widest_gap_cm-1": 251, "branch_groups": [{"branches": 18, "range_cm-1": [0, 269], "kinetic_energy_percent": {"O": 51, "Sr": 33, "S": 15}}, {"branches": 4, "range_cm-1": [477, 523], "kinetic_energy_percent": {"O": 88, "S": 12}}, {"branches": 2, "range_cm-1": [632, 656], "kinetic_energy_percent": {"O": 69, "S": 31}}, {"branches": 6, "range_cm-1": [907, 1028], "kinetic_energy_percent": {"O": 64, "S": 35}}], "zero_point_energy_meV_per_atom": 73.6, "vibrational_free_energy_meV_per_atom": {"50 K": 73, "100 K": 71, "200 K": 60, "298 K": 41, "600 K": -51, "1000 K": -228}, "vibrational_entropy_J_per_K_mol_atoms": {"50 K": 1.7, "100 K": 6.4, "200 K": 15.1, "298 K": 21.8, "600 K": 36.1, "1000 K": 48.0}, "isochoric_heat_capacity_J_per_K_mol_atoms": {"50 K": 4.0, "100 K": 9.9, "200 K": 15.2, "298 K": 18.2, "600 K": 22.4, "1000 K": 23.9}, "isochoric_specific_heat_at_298_K_J_per_g_K": 0.542, "mean_on_site_force_constant_N_per_m": {"Sr": 94, "S": 747, "O": 276}, "rms_displacement_along_one_axis_at_298_K_Å": {"Sr": 0.09, "S": 0.083, "O": 0.106}, "rms_displacement_along_one_axis_at_0_K_Å": {"Sr": 0.042, "S": 0.045, "O": 0.063}, "rms_displacement_by_axis_at_298_K_Å": {"Sr": {"a": 0.086, "b": 0.093, "c": 0.094}, "S": {"a": 0.078, "b": 0.089, "c": 0.083}, "O": {"a": 0.101, "b": 0.105, "c": 0.115}}}, "ground_state": {"method": "r²SCAN", "program": "dft", "energy_above_hull_meV_per_atom": 71, "magnetic_order": "none"}, "notes_on_the_results": {"notes": ["The zone's boundary is listed only where a wave doubles the cell. The softest mode there has 39% of its kinetic energy on Sr, 35% on O and 26% on S, and moves the atoms mostly along b."]}, "run_times": {"this_property": ["r²SCAN single point, 19 runs (10 atoms, 128 k-points): 10 to 19 s each on 4 vCPUs (AMD EPYC), summing to 4.9 min.", "r²SCAN single point, 89 runs: from 7 s (20 atoms, 64 k-points) to 25 s (40 atoms, 32 k-points) on 16 vCPUs (AMD EPYC), summing to 20 min.", "r²SCAN DFPT permittivity and Born charges with their ground state (10 atoms, 60 k-points, further k-points of its own for the field's response): 10 s on 16 vCPUs (AMD EPYC).", "phonopy, phonon spectrum and thermal properties from given force constants (10 atoms): 3 s on 4 vCPUs (AMD EPYC).", "phonopy, phonon density of states from given force constants (10 atoms): 3 s on 4 vCPUs (AMD EPYC).", "phonopy, phonon dispersion from given force constants (10 atoms): 2 s on 4 vCPUs (AMD EPYC).", "Together these used 5.8 vCPU-hours."]}}